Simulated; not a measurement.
{"formula": "AgNbO3", "space_group": "Pm-3m", "property": "quasiparticle band gap", "method": {"name": "G₀W₀ from r²SCAN with the DFT code's correction for the incomplete basis, without phonons or spin–orbit coupling, but for the values that name the coupling", "program": "The DFT code, with the basis correction from", "known_error": "In our tests on 29 compounds of Ag, G₀W₀ from r²SCAN with the basis correction and the self-energy's diagonal alone missed 16 measured band gaps by 0.2 eV on average (by 7% in the median) and by 0.4 at worst, and was too wide in 4 and too narrow in 12. It lay from 0.27 eV below to 0.70 eV above the 13 measured optical gaps, which excitons can lower, and differed from them by 9% in the median. Spin–orbit coupling was included in those tests."}, "notes": ["For the gap with spin–orbit coupling, each band edge is moved as the coupling moves it in r²SCAN.", "Excitons absorb light below this gap: by some tens of meV in a covalent semiconductor, by up to several tenths of an eV in an oxide, and by 1 to 4 eV where molecular ions or separate groups, such as NO₂⁻ or VO₄³⁻, hold them.", "The remaining notes are on the crystal's structure and ground state.", "A real form can lie above another if it is made at high pressure or temperature. DFT can also misrank two forms, as r²SCAN puts rutile above anatase, and hcp Co above bcc."], "structure": {"cell": {"a": 3.961}, "sites": [["Ag", "1a", 0, 0, 0], ["Nb", "1b", 0.5, 0.5, 0.5], ["O", "3c", 0, 0.5, 0.5]], "relaxed_in": "r²SCAN", "starting_structure": "a calculated one from the Materials Project"}, "values": {"band_gap_eV": 2.8, "gap_type": "indirect", "valence_top_at": "M", "conduction_bottom_at": "X", "least_direct_gap_eV": 3.42, "least_direct_gap_at": "X", "numerical_error_eV": 0.25, "quasiparticle_weight_at_valence_top": 0.73, "quasiparticle_weight_at_conduction_bottom": 0.78, "gap_between_the_same_states_in_r²SCAN_eV": 1.8, "gap_between_the_same_states_with_bare_exchange_eV": 12.1, "band_gap_with_spin_orbit_eV": 2.78, "least_direct_gap_with_spin_orbit_eV": 3.3}, "measured": ["Measured on AgNbO3 (phase not stated): band gap 2.86 eV.", "Measured on AgNbO3 (phase not stated): band gap 2.8 eV (approximate).", "Measured on AgNbO3 (Pbcm): band gap 2.8 eV (polycrystal, UV-vis absorption).", "Measured on AgNbO3 (phase not stated): band gap 2.9 eV.", "Measured on AgNbO3 (Pbcm): optical gap 2.8 eV (roughly, at an unstated temperature, by optical absorption, on a polycrystal)."], "ground_state": {"method": "r²SCAN", "program": "dft", "energy_above_hull_meV_per_atom": 45, "band_gap_eV": 1.8, "magnetic_order": "none"}, "notes_on_the_results": {"notes": ["On 128 k-points, with the screening and the empty bands cut off at 100 eV, G₀W₀'s gap is an unconverged 2.47 eV between the final edge states. Extrapolating the mesh, from 32 and 128 points, changes that by +0.03 eV. The DFT code's own correction for the incomplete basis, taken from two further runs on that finer mesh, one without it and one with it and with the program's own choice of bands and screening cutoff, changes it by +0.30 eV. The numerical error is about ±0.25 eV, mostly from the basis. The basis's share of that error isn't measured for this crystal, but is taken as 40% of the correction, and at least 0.25 eV.", "The compact d levels of Ag converge very slowly with the basis in GW, so where they form a band edge, the gap rests on the DFT code's correction for that basis, and may be off by a few tenths of an eV.", "Spin–orbit coupling changes r²SCAN's gap by under 0.02 eV.", "As is usual, this G₀W₀ takes only the self-energy's diagonal, and linearises the quasiparticle equation. The weights Z are from the runs without the basis correction.", "The DFT code gives the quasiparticle levels and their correction for the basis, and our own scripts extrapolate them in k-points and interpolate them onto a denser mesh of k-points.", "The remaining notes are on the crystal's structure and ground state.", "The crystal lies 45 meV per atom above another structure of this formula, one built by analogy in space group C2/m.", "Another structure of this formula, a measured one (COD 1100916) in space group Pbcm, lies 29 meV per atom below the crystal."]}, "run_times": {"this_property": ["G₀W₀@r²SCAN quasiparticle energies with their ground state, 2 runs (5 atoms, 166 bands, 100 eV screening cutoff): 7 s (32 k-points) and 14 s (128 k-points) on 4 vCPUs (Intel Xeon).", "r²SCAN single point with band energies (5 atoms, 128 k-points, bands at 8 k-points): 4 s on 4 vCPUs (Intel Xeon).", "G₀W₀@r²SCAN quasiparticle energies without the basis correction, with their ground state (5 atoms, 128 k-points, 166 bands, 100 eV screening cutoff): 22 s on 4 vCPUs (Intel Xeon).", "G₀W₀@r²SCAN quasiparticle energies with the basis correction, with their ground state (5 atoms, 128 k-points, 126 bands, 100 eV screening cutoff): 28 s on 4 vCPUs (Intel Xeon).", "r²SCAN+SOC single point with band energies (5 atoms, 128 k-points, with a search for the band edges over many further k-points): 10 s on 4 vCPUs (Intel Xeon).", "Together these used 5.7 vCPU-minutes."]}}